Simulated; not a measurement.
{"formula": "BaSrZnWO6", "space_group": "F-43m", "property": "piezoelectric response", "method": {"name": "r²SCAN, from the Berry phases and stresses of strained cells, the Born charges and the vibrations at Γ, at 0 K", "program": "dft", "known_error": "In our tests of r²SCAN on three crystals like wurtzite, d₃₃ was 2 to 20% from the measured one, and a soft crystal's coefficients, or those whose electrons' and atoms' parts largely cancel, can be much further off."}, "notes": ["The values leave out spin–orbit coupling.", "The remaining notes are on the crystal's structure and ground state.", "In a wide-gap oxide of Ti, V, Nb, Ta, Mo or W, the gap in r²SCAN is typically 0 to 15% below the measured edge of absorption, by our tests."], "caution": "Some of these results are doubtful; see the notes after them.", "structure": {"cell": {"a": 8.039}, "sites": [["Ba", "4a", 0, 0, 0], ["Sr", "4b", 0.5, 0.5, 0.5], ["Zn", "4c", 0.25, 0.25, 0.25], ["W", "4d", 0.75, 0.75, 0.75], ["O", "24g", 0.5111, 0.25, 0.25]], "relaxed_in": "r²SCAN", "starting_structure": "a calculated one from the Materials Project"}, "values": {"largest_longitudinal_e_C_per_m2": null, "largest_longitudinal_d_pC_per_N": null, "largest_shear_d_pC_per_N": null, "size_of_hydrostatic_d_pC_per_N": null, "largest_longitudinal_g_mV_m_per_N": null, "largest_thickness_coupling_k2_percent": null, "largest_shear_thickness_coupling_k2_percent": null, "largest_clamped_film_e31f_C_per_m2": null, "largest_harvesting_figure_GPa": null, "e_C_per_m2": null, "d_pC_per_N": null}, "ground_state": {"method": "r²SCAN", "program": "dft", "energy_above_hull_meV_per_atom": 13, "magnetic_order": "none"}, "notes_on_the_results": {"notes": ["No reliable coefficients were found. A vibration at Γ is imaginary, at 67i cm⁻¹, so in r²SCAN the crystal would distort, unless zero-point motion or heat holds it. The response to a strain is given only at a minimum. That vibration's kinetic energy is 100% O. Moving the atoms along the vibration at 67i cm⁻¹ would lower the space group to I-4, R3 or Cm, or further, depending on how its components are combined."]}, "run_times": {"this_property": ["r²SCAN DFPT Γ-point phonons, permittivity and Born charges with their ground state (10 atoms, 4×4×4 k-mesh, further k-points of its own for the field's response): 41 s on 4 vCPUs (AMD EPYC)."]}}